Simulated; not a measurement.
{"material": "amorphous Si₃₆H₃₅N₂₉ at 2.274 g/cm³", "nominal_atomic_percent": {"H": 35.0, "N": 29.0, "Si": 36.0}, "how_its_cells_were_made": "Learned potentials (NEPs) cooled 6 melts of about 131 atoms (starting temperature 3300 to 3600 K) at 7.1 to 30 K/ps, at the stated density. Of several coolings of each, the amorphous one of lowest energy was annealed by the learned potential PET-MAD. The amorphous ones were 6 from the NEP fitted to PBEsol. VASP, in r²SCAN+rVV10 without spin, then relaxed each glass's atoms at 0 K. Springs hindered gas molecules from forming while it was hot. The density is an input. So fast a quench leaves far more dangling bonds than a real film has, and the composition may really crystallise or unmix.", "cell": "Number 6 of 6. One cell's values scatter about the glass's.", "atoms_in_the_cell": {"H": 46, "N": 38, "Si": 47}, "structure": {"method": "A learned potential's quench, last relaxed in r²SCAN+rVV10 by our DFT code.", "cubic_cell_side_angstrom": 11.151, "positions_angstrom": {"H": [[4.04, 4.55, 10.42], [3.97, 6.91, 5.86], [6.87, 9.49, 1.06], [5.65, 0.59, 6.29], [6.81, 2.53, 6.24], [9.96, 3.81, 10.42], [3.95, 9.25, 5.37], [6.37, 4.54, 0.47], [1.15, 10.16, 5.42], [1.69, 4.38, 9.44], [1.68, 6.8, 6.57], [2.38, 6.21, 8.35], [8.79, 1.58, 10.7], [2.24, 7.74, 2.08], [4.8, 2.69, 5.46], [6.64, 7.98, 9.18], [4.32, 2.63, 10.72], [4.72, 9.77, 10.76], [2.48, 7.74, 4.14], [0.97, 0.92, 4.26], [6.71, 2.76, 10.71], [4.59, 3.75, 8.63], [10.73, 8.74, 6.21], [6.44, 10.16, 6.24], [5.77, 5.4, 7.33], [6.36, 0.7, 10.19], [5.54, 8.23, 7.35], [5.71, 10.94, 8.16], [11.01, 3.11, 0.8], [7.56, 4.65, 5.51], [5.04, 9.82, 2.26], [10.21, 10.03, 7.28], [5.16, 4.83, 5.04], [3.95, 1.39, 8.01], [0.55, 8.96, 4.06], [4.73, 6.85, 10.16], [6.48, 7.54, 1.48], [2.04, 8.88, 6.67], [6.83, 6.46, 10.67], [4.18, 8.28, 1.14], [0.35, 7.11, 4.61], [2.68, 3.01, 4.92], [3.52, 0.47, 9.78], [3.11, 4.85, 6.45], [3.77, 9.66, 8.11], [2.75, 4.49, 3.3]], "N": [[11.05, 6.37, 9.45], [10.18, 6.39, 6.7], [1.81, 2.73, 7.33], [2.34, 3.11, 1.16], [0.91, 1.99, 9.9], [0.46, 3.09, 3.29], [8.28, 10.77, 8.81], [10.59, 3.98, 8.11], [10.28, 1.26, 7.93], [8.47, 6.05, 8.8], [8.17, 8.32, 7.19], [3.13, 0.69, 5.74], [0.75, 5.6, 2.03], [9.08, 8.37, 10.05], [9.52, 5.99, 0.73], [0.25, 8.03, 0.41], [7.09, 0.95, 1.48], [9.75, 0.84, 3.55], [6.83, 4.97, 2.99], [4.5, 5.81, 1.49], [9.57, 4.81, 3.49], [8.41, 0.47, 5.99], [0.73, 0.88, 1.59], [10.84, 10.5, 10.06], [9.98, 7.6, 2.84], [2.17, 10.04, 0.31], [7.57, 2.47, 3.82], [5.21, 0.78, 3.71], [1.65, 11.15, 8.09], [4.0, 0.69, 1.14], [2.69, 10.62, 3.17], [5.18, 2.98, 2.07], [9.8, 2.83, 5.52], [1.59, 8.56, 9.19], [0.77, 4.68, 5.39], [8.48, 3.4, 1.34], [2.32, 6.44, 10.91], [5.09, 7.72, 3.6]], "Si": [[8.04, 7.74, 8.81], [3.81, 7.9, 4.76], [8.77, 8.25, 3.97], [0.29, 0.61, 9.01], [2.07, 11.04, 4.7], [6.52, 5.32, 4.7], [4.28, 11.0, 2.62], [2.64, 1.21, 7.34], [9.24, 11.12, 7.35], [1.46, 6.92, 1.13], [3.94, 5.9, 10.98], [5.69, 4.6, 1.78], [7.73, 2.13, 0.43], [1.51, 10.47, 1.84], [2.14, 3.83, 6.01], [5.07, 7.4, 1.92], [1.56, 6.84, 9.4], [6.3, 1.78, 2.82], [4.76, 1.22, 5.33], [8.77, 1.58, 4.82], [3.94, 2.4, 0.98], [9.66, 2.75, 7.29], [3.66, 10.78, 10.97], [6.62, 7.58, 4.46], [0.05, 1.48, 3.02], [9.49, 7.9, 6.17], [8.95, 4.5, 0.09], [0.95, 3.33, 8.74], [9.11, 10.12, 10.19], [11.04, 9.04, 2.72], [0.52, 6.31, 5.83], [10.68, 3.9, 4.52], [1.63, 4.11, 2.43], [10.06, 5.64, 8.24], [10.21, 5.98, 2.33], [0.89, 9.33, 10.55], [2.29, 9.53, 7.97], [10.12, 7.16, 10.73], [7.31, 5.29, 9.9], [6.62, 8.73, 6.46], [7.9, 10.55, 1.14], [8.17, 3.9, 2.96], [7.31, 2.6, 7.63], [5.93, 4.32, 8.36], [0.98, 2.23, 0.47], [6.82, 0.55, 8.78], [9.24, 10.37, 3.03]]}}, "density": {"method": "It's an input.", "g_per_cm3": 2.27}, "pressure": {"method": "The static pressure at that density, in r²SCAN+rVV10 by our DFT code.", "known_error": "It was within 1.5 GPa of VASP's in 19 films. It depends on the quench, and isn't a prediction of a deposited film's stress.", "gpa": 2.2}, "thermal_conductivity": {"method": "Calculated by the harmonic theory of Allen and Feldman, in r²SCAN+rVV10 without spin, by our plane-wave PAW DFT code. That relaxed the cell's atoms again at its volume, to 0.003 eV/Å, and found its force constants by perturbation theory, at 500 eV and the k-point (¼, ¼, ¼). They were interpolated to 4×4×4 wavevectors, with the long-ranged forces of the Born charges. A mode's diffusivity sums its couplings to the others by the heat flux, and we gave that sum's delta function a Gaussian's standard deviation of 1.7 meV, which is four spacings of the lower half of the modes. The modes have Bose–Einstein statistics, and the structure is frozen at every temperature. Anharmonicity, the long free paths of sound waves, any electrons' heat and a film's interfaces are left out.", "known_error": "It failed its check, and can read far too low. For 17 films of silicon nitride, silicon and carbon at room temperature, it gave a median 0.7 of the measured value, and 0.4 to 1.0 for eight in ten. It told them apart no better than one constant does. Hydrogenated silicon came out at a third of the measured value, and a bulk diamond-like carbon at under a tenth. Three carbon films read 0.8 to 1.5 at room temperature, and 0.4 to 0.9 at 100 K.", "at_300_k_w_per_m_k": 0.795, "along_x_y_and_z_at_300_k_w_per_m_k": [0.614, 0.953, 0.818], "by_temperature_w_per_m_k": {"100 K": 0.35, "150 K": 0.51, "200 K": 0.63, "250 K": 0.722, "300 K": 0.795, "400 K": 0.898, "500 K": 0.964, "600 K": 1.01}}, "dielectric_response": {"method": "Perturbation theory in r²SCAN+rVV10 by our DFT code, on a shifted 2×2×2 mesh, with the ions' part from the harmonic modes at Γ. One soft mode can dominate that part in a cell.", "known_error": "These weren't checked against measurements, and defect levels in a quenched cell's gap can inflate them. In 16 cells the electronic constant was a median 7% above that of a method in VASP, and the static one 11%.", "electronic_dielectric_constant": 4.2, "static_dielectric_constant": 6.83, "mean_born_charges_e": {"H": -0.46, "N": -2.5, "Si": 2.47}}, "run_times": ["r²SCAN+rVV10 relaxation, perturbation theory with a field and Allen–Feldman sums in our DFT code (131 atoms): 918 s on 16 vCPUs (AMD EPYC)."]}